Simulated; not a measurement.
{"formula": "YbF3", "space_group": "Pnma", "property": "lattice thermal conductivity", "of": {"temperature_K": 300}, "method": {"name": "the phonons' Boltzmann equation with three-phonon, four-phonon and isotope scattering but none by spins, and wave-like tunnelling between branches, on forces from r²SCAN", "program": "The DFT code, phono3py 4.13 and FourPhonon 1.3, with our own scripts for the force constants", "known_error": "In our test of r²SCAN near 300 K on 44 crystals that are bonded in three dimensions, it lay typically 13% above single crystals' measured values and 50% above polycrystals', and one in ten was off by a factor of 2. None of those was a metal or a magnet, or held hydrogen."}, "notes": ["The conductivity is a mean over directions, for the perfect lattice as it is at 0 K, whether or not that survives to this temperature.", "The force constants were fitted to the forces in 86 randomly displaced supercells, with Born charges found by perturbation theory with PBEsol+U, on the crystal as relaxed in that, with a U of 5.4 eV on Yb.", "The forces are those of the ferromagnetic state that was calculated, at 0 K. Heat that the spins carry is left out, and so is their scattering of phonons. That scattering would lower the lattice's part, above all where the spins are disordered. In our test at 300 K, MnF₂, MnO and MnTe, and NiO and Fe₂O₃ with a U, came out at 0.7 to 1.4 times their measured conductivities, but Cr₂O₃ at 3.4 times.", "The strongest bonds set the cubic forces' share, which says little of a loosely held atom.", "The carriers' medians are weighted by the heat that each mode carries, and that of the free path needn't be the product of the other two. These medians follow whichever modes still carry the heat, so more scattering can raise them.", "Branches are counted from the lowest at each wavevector.", "The phonons' mesh has 441 wavevectors, and a listed mode's share of the heat is that of all its equivalent wavevectors together. The modes nearest Γ also stand for the longer waves that the mesh misses, so their shares, and those of the lowest frequencies, depend on the mesh.", "Tunnelling between branches is in the conductivity, and is left out of the shares of the heat and of the medians.", "The heat capacity and the diffusivity too are the vibrations' alone.", "Wavevectors q are in the reciprocal axes of the conventional cell.", "The values leave out spin–orbit coupling.", "The remaining notes are on the crystal's structure and ground state.", "r²SCAN binds trivalent Yb too weakly, by about 0.6 eV for each Yb atom beyond its usual error, and divalent YbCl₂ by 0.4, in our tests against measurement. It also puts Yb's filled 4f levels too high, which narrows the gap of a compound of divalent Yb or closes it.", "Beside the open 4f shell of trivalent Ce, Eu or Yb, the gap in r²SCAN usually opens at the 4f levels, and was 4 to 8 times too narrow in our tests on five oxides.", "With spin–orbit coupling a gap in r²SCAN is usually too narrow, so it needn't be nearer the real one than the gap without.", "r²SCAN can choose the wrong magnetic order, or give one to a crystal that really has none."], "caution": "Some of these results are doubtful; see the notes after them.", "values": {"conductivity_W_per_m_K": 4.3, "conductivity_by_axis_W_per_m_K": {"a": 5.1, "b": 4.6, "c": 3.0}, "isotopically_pure_conductivity_W_per_m_K": 4.3, "conductivity_in_100_nm_grains_W_per_m_K": 3.4, "conductivity_by_axis_within_one_100_nm_grain_W_per_m_K": {"a": 3.9, "b": 3.8, "c": 2.5}, "frequency_below_which_heat_is_carried_in_100_nm_grains_cm-1": {"50%": 65, "90%": 197}, "percent_of_heat_by_the_lowest_three_branches_in_100_nm_grains": 61, "lattice_thermal_diffusivity_mm2_per_s": 1.4, "isochoric_heat_capacity_MJ_per_m3_K": 3.03, "heat_carriers": {"median_free_path_nm": 18, "median_speed_km_per_s": 2.5, "median_lifetime_ps": 6.0, "percent_of_heat_capacity_that_carries_half_the_heat": 1.2}, "frequency_below_which_heat_is_carried_cm-1": {"50%": 55, "90%": 171}, "percent_of_heat_by_frequency_cm-1": {"0 to 25": 12, "25 to 50": 28, "50 to 75": 25, "75 to 100": 13, "100 to 125": 7, "125 to 150": 4, "150 to 175": 2, "175 to 200": 2, "200 to 225": 2, "225 to 250": 1, "over 250": 4}, "percent_of_heat_by_branch": {"1": 28, "2": 21, "3": 21, "4": 5, "5": 3, "6": 2, "7 to 48": 21}, "modes_that_carry_the_most_heat": [{"branch": 3, "at": "q = (1/7, 0, 0)", "equivalent_wavevectors": 2, "frequency_cm-1": 39, "speed_km_per_s": 4.9, "lifetime_ps": 30, "percent_of_heat": 3.6}, {"branch": 3, "at": "q = (1/7, 1/7, 0)", "equivalent_wavevectors": 4, "frequency_cm-1": 53, "speed_km_per_s": 4.8, "lifetime_ps": 12, "percent_of_heat": 2.4}, {"branch": 3, "at": "q = (1/7, 1/7, 1/9)", "equivalent_wavevectors": 8, "frequency_cm-1": 63, "speed_km_per_s": 4.4, "lifetime_ps": 7.5, "percent_of_heat": 2.1}, {"branch": 1, "at": "q = (1/7, 0, 1/9)", "equivalent_wavevectors": 4, "frequency_cm-1": 16, "speed_km_per_s": 2.5, "lifetime_ps": 39, "percent_of_heat": 2.1}, {"branch": 1, "at": "q = (1/7, 1/7, 1/9)", "equivalent_wavevectors": 8, "frequency_cm-1": 24, "speed_km_per_s": 2.6, "lifetime_ps": 22, "percent_of_heat": 2.1}, {"branch": 2, "at": "q = (0, 1/7, 0)", "equivalent_wavevectors": 2, "frequency_cm-1": 19, "speed_km_per_s": 2.7, "lifetime_ps": 60, "percent_of_heat": 1.8}, {"branch": 3, "at": "q = (0, 1/7, 1/9)", "equivalent_wavevectors": 4, "frequency_cm-1": 46, "speed_km_per_s": 4.5, "lifetime_ps": 11, "percent_of_heat": 1.8}, {"branch": 3, "at": "q = (1/7, 0, 1/9)", "equivalent_wavevectors": 4, "frequency_cm-1": 55, "speed_km_per_s": 4.6, "lifetime_ps": 9.9, "percent_of_heat": 1.8}], "heat_capacity_weighted_anharmonic_linewidth_percent_of_frequency": 3.2, "cubic_forces_at_classical_thermal_displacements_percent_of_harmonic": 16, "four_phonon_percent_of_heat_carrying_phonons_scattering": 5, "tunnelling_percent_of_conductivity": 10}, "structure": {"cell": {"a": 6.062, "b": 6.785, "c": 4.598}, "sites": [["Yb", "4c", 0.1337, 0.25, 0.0445], ["F", "4c", 0.4697, 0.25, 0.8806], ["F", "8d", 0.1639, 0.5632, 0.8544]], "relaxed_in": "r²SCAN", "starting_structure": "a measured one from the Crystallography Open Database"}, "ground_state": {"method": "r²SCAN", "program": "dft", "energy_above_hull_meV_per_atom": 0, "magnetic_order": "ferromagnetic"}, "notes_on_the_results": {"notes": ["The conductivity would be 5% higher without four-phonon scattering, and unchanged in the relaxation-time approximation.", "Our own correction for the longest sound waves, which phono3py's mesh samples poorly, gives 12% of the conductivity.", "The grains' walls are taken to scatter every phonon. The conductivity in grains includes 0.43 W/(m K) of tunnelling, which was calculated again with the walls' scattering added to the modes' widths. The values by axis within one grain include tunnelling.", "Tunnelling isn't calculated again for the mean values without four-phonon scattering and with one isotope of each element, but is held at 0.43 W/(m K).", "By the fitted force constants, the lowest optical mode at Γ is 86 cm⁻¹, moving the atoms mostly along c, with 98% of its kinetic energy on Yb; and the lowest mode of the waves that double the cell, at q = (1/2, 0, 1/2), is 49 cm⁻¹, with 86% of its kinetic energy on Yb and 14% on F. A mode can be low because its atoms are heavy, so these shares needn't show which atom is held most loosely.", "The fitted force constants give no imaginary phonon.", "Its harmonic spectrum, by frozen waves, isn't settled, since shifts of the atoms by about 0.003 Å changed the energy or the moments by more than harmonic forces allow. So its stability isn't known, and the same may have spoilt the numbers here."]}, "run_times": {"this_property": ["Drawing of randomly displaced supercells: 2 s on 4 vCPUs (AMD EPYC).", "r²SCAN single point, 90 runs (spin-polarised): from 37 s (48 atoms, 12 k-points) to 8.4 min (80 atoms, 3×3×3 k-mesh) on 16 vCPUs (AMD EPYC), summing to 3.2 h.", "PBEsol+U single point, 6 runs (16 atoms, spin-polarised): from 14 s (24 k-points, light settings) to 4.6 min (48 k-points) on 4 vCPUs (AMD EPYC), summing to 6.5 min.", "PBEsol+U search for the lowest filling of the orbitals, 3 runs (16 atoms, 16 k-points, spin-polarised, light settings): 99 s to 8.0 min each on 4 vCPUs (AMD EPYC), summing to 14 min.", "PBEsol+U relaxation, 3 runs (16 atoms, 48 k-points, spin-polarised): from 3.7 min (3 steps) to 22 min (10 steps) on 4 vCPUs (AMD EPYC), summing to 34 min.", "PBEsol+U relaxation (16 atoms, 192 k-points, spin-polarised, 2 steps): 3.7 min on 16 vCPUs (AMD EPYC).", "PBEsol+U single point with band energies (16 atoms, 192 k-points, bands at 87 k-points, spin-polarised): 29 s on 16 vCPUs (AMD EPYC).", "PBEsol+U single point with band energies, 2 runs (16 atoms, 192 k-points, spin-polarised): 80 s (bands at 7 k-points) and 93 s (bands at 16 k-points) on 4 vCPUs (AMD EPYC).", "PBEsol+U DFPT permittivity and Born charges with their ground state (16 atoms, 72 k-points, 96-point k-mesh for the field's response in a reduced basis, spin-polarised): 3.8 min on 16 vCPUs (AMD EPYC).", "phono3py and FourPhonon, phonon Boltzmann transport with three-phonon scattering and randomly sampled four-phonon processes, after a fit of force constants to given forces (16 atoms, 441 three-phonon q-points): 3.0 min on 16 vCPUs (AMD EPYC).", "Together these used 58 vCPU-hours."]}}